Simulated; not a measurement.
{"formula": "AuScSnTe3", "space_group": "P2_1/m", "property": "effective masses", "method": {"name": "r²SCAN+rVV10 without spin–orbit coupling or phonons, as the bare bands' conductivity masses, averaged over each edge's carriers at 300 K", "program": "The DFT code and BoltzTraP2 26.3.1", "known_error": "In our tests against HSE06 with spin–orbit coupling, r²SCAN's mean masses were 8% off for the electrons of 12 semiconductors and 13% off for the holes of nine, which were mostly too light."}, "notes": ["A carrier's mass is the harmonic mean over directions.", "The distance to the next band is the least at one k-point, among the states within 0.1 eV of the edge.", "Spin–orbit coupling on its heavy atoms can change the masses markedly.", "Coordinates of k are in the reciprocal axes of the conventional cell.", "The remaining notes are on the crystal's structure and ground state.", "Without spin–orbit coupling, a narrow gap in r²SCAN+rVV10 of a compound of Sb, Te, Hg or Tl can be too wide as well as too narrow."], "structure": {"cell": {"a": 8.104, "b": 4.185, "c": 10.332, "beta": 107.69}, "sites": [["Au", "2e", 0.1063, 0.25, 0.0992], ["Sc", "2e", 0.7151, 0.25, 0.6807], ["Sn", "2e", 0.3014, 0.25, 0.7866], ["Te", "2e", 0.0484, 0.25, 0.343], ["Te", "2e", 0.5667, 0.25, 0.3783], ["Te", "2e", 0.7021, 0.25, 0.9649]], "relaxed_in": "r²SCAN+rVV10", "starting_structure": "a calculated one from the Alexandria database"}, "values": {"electron_mass_mₑ": 0.39, "electron_masses_by_direction_mₑ": {"at 15° from a": 0.23, "along b": 0.37, "at 15° from the normal to the ab plane": 1.6}, "electron_density_of_states_mass_mₑ": 0.91, "effective_density_of_conduction_states_at_300_K_per_cm3": 2.2e+19, "conduction_bottom_at": "Γ", "distance_to_the_next_conduction_band_eV": 0.44, "hole_mass_mₑ": 0.29, "hole_masses_by_direction_mₑ": {"along b": 0.18, "along [10−1]": 0.29, "at 15° from [101]": 0.78}, "hole_density_of_states_mass_mₑ": 1.2, "effective_density_of_valence_states_at_300_K_per_cm3": 3.2e+19, "valence_top_at": "near k = (0.23, 0.07, −0.27)", "distance_to_the_next_valence_band_eV": 0.12}, "ground_state": {"method": "r²SCAN+rVV10", "program": "dft", "energy_above_hull_meV_per_atom": 72, "magnetic_order": "none"}, "run_times": {"this_property": ["r²SCAN+rVV10 single point with band energies, 6 runs (12 atoms, 60 k-points): from 12 s (bands at 50 k-points) to 31 s (bands at 320 k-points) on 16 vCPUs (AMD EPYC), summing to 2.1 min.", "r²SCAN+rVV10 single point with band energies (12 atoms, 60 k-points, bands at 2 k-points): 17 s on 4 vCPUs (AMD EPYC).", "BoltzTraP2, band interpolation and Boltzmann transport (12 atoms, 5 bands, 799 irreducible k-points): 25 s on 4 vCPUs (Intel Xeon).", "Together these used 37 vCPU-minutes."]}}